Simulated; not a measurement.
{"formula": "KEuPSe4", "space_group": "P2_1/m", "property": "relaxed structure and ground state", "method": {"name": "vdW-DF-cx", "program": "VASP 6.6.1", "in_general": "The crystal is relaxed with density functional theory in VASP, a plane-wave PAW code, using vdW-DF-cx, a nonlocal van der Waals functional, with spin. DFT starts from a learned potential's guess (PET-MAD or PET-OMat) where that lies near the starting structure, and from the starting structure too where the guess goes far. A few collinear magnetic orders are tried wherever a moment survives, and the relaxation keeps the starting symmetry unless such an order lowers it. All this is at 0 K, for perfectly ordered crystals, without zero-point energy, spin–orbit coupling or a Hubbard U. VASP gives the energies, forces and stresses, and our own optimiser moves the atoms and the cell, with the stress corrected for the finite cutoff.", "caveats": ["The ground state's runs didn't search the filling of the open d or f shell, so a state of lower energy, perhaps with a gap, may have been missed."]}, "caution": "Some of these results are doubtful; see the notes after them.", "values": {"volume_Å3_per_atom": 28.1, "density_g_per_cm3": 4.54, "formation_energy_eV_per_atom": -0.987, "band_gap_eV": 0.0, "magnetic_order": "ferromagnetic", "net_spin_moment_μB_per_formula_unit": 6.91, "largest_atomic_spin_moment_μB": 6.73}, "structure": {"cell": {"a": 6.69, "b": 6.851, "c": 9.05, "beta": 108.46}, "sites": [["K", "2e", 0.234, 0.25, 0.4306], ["Eu", "2e", 0.2729, 0.25, 0.9528], ["P", "2e", 0.6983, 0.25, 0.8059], ["Se", "2e", 0.881, 0.25, 0.0607], ["Se", "2e", 0.9018, 0.25, 0.6539], ["Se", "4f", 0.483, 0.5091, 0.7616]], "relaxed_in": "vdW-DF-cx", "starting_structure": "a measured one from the Crystallography Open Database", "before_relaxation": {"space_group": "P2_1/m", "cell": {"a": 6.847, "b": 6.952, "c": 9.044, "beta": 107.68}, "sites": [["K", "2e", 0.2265, 0.25, 0.4305], ["Eu", "2e", 0.2713, 0.25, 0.9525], ["P", "2e", 0.6985, 0.25, 0.8037], ["Se", "2e", 0.8702, 0.25, 0.0529], ["Se", "2e", 0.9007, 0.25, 0.655], ["Se", "4f", 0.4951, 0.5018, 0.7558]]}}, "measured": ["Measured at 173 K: a = 6.847 Å, b = 6.952 Å, c = 9.044 Å and β = 107.68° (Aitken et al., Inorganic Chemistry, 2000; COD 4320829). The relaxed volume is 4.1% smaller. In the measured cell, the relaxed fractional coordinates put every atom within 0.13 Å of its measured place."], "notes_on_the_results": {"notes": ["Relaxed KEuPSe₄: space group P2_1/m, 14 atoms in the primitive cell, 28.10 Å³ per atom, 4.54 g/cm³", "Neighbours: K has 8 Se at 3.38 to 3.56 Å. Eu has 8 Se (6 at 3.04 to 3.11 and 2 at 3.57 Å) [1 more Se at 3.87 Å]. P has 4 Se (1 at 2.22 and 3 at 2.24 Å). Se1 has 1 P at 2.24 Å, 3 Eu (1 at 3.07 and 2 at 3.57 Å) and 1 K at 3.43 Å. Se2 has 1 P at 2.22 Å, 1 Eu at 3.04 Å and 3 K (1 at 3.45 and 2 at 3.56 Å). Se3 has 1 P at 2.24 Å, 2 Eu at 3.07 and 3.11 Å and 2 K at 3.38 and 3.43 Å. The shortest Eu–P distance is 3.50 Å and K–P 3.81 Å.", "DFT ends in this structure both from the starting structure and from a learned potential's guess.", "Formation energy: −0.987 eV per atom, from bcc K (space group Im-3m), bcc Eu (space group Im-3m, antiferromagnetic in vdW-DF-cx), black P (space group Cmce; measured enthalpies usually start from red P or else from white P, which lies higher) and trigonal Se (space group P3_121).", "Magnetism: undecided, since the lowest states are too close to rank with confidence. One has opposed spins and no net moment, and the results here are for another, which is ferromagnetic, with a net moment of 6.91 μB per formula unit (μ₀M = 0.409 T). The pairs that Se bridges at over 140° are Eu–Se–Eu at 6.69 Å (149°) and 6.85 Å (148°). The moments within atomic spheres, whose radii are about 0.4 of each atom's shortest bond and so grow with it, are Eu 6.73 μB.", "No state is clearly lower than this one, of those found from ten collinear starts. On the structure relaxed from parallel spins, rougher runs with fewer k-points give the states these energies in meV per Eu, by the share of Eu–Eu pairs that are opposed: none at 4.48 Å, all at 5.27 Å, all at 6.69 Å, none at 6.85 Å and none at 8.56 Å, −1.1; none at 4.48 Å, all at 5.27 Å, all at 6.69 Å, none at 6.85 Å and all at 8.56 Å, −1.0; half at 4.48 Å, half at 5.27 Å, none at 6.69 Å, all at 6.85 Å and half at 8.56 Å, −0.2; parallel, 0; half at 4.48 Å, half at 5.27 Å, all at 6.69 Å, all at 6.85 Å and half at 8.56 Å, +1.0. With the full k-points, and relaxed only where that promised a gain, the best other state lies 0.3 meV per Eu lower. That is within these runs' error, and here parallel spins are shown. The list leaves out further states, from +0.4 up.", "Band gap (vdW-DF-cx): none, as the valence and conduction bands overlap, by at least 0.26 eV. The density of states at the Fermi level, averaged over about 0.1 eV, is 0.57 per eV per atom. Its spin polarisation is 77%, in favour of the majority spin. But vdW-DF-cx puts europium's filled 4f states too high, which often closes a gap, and makes what is said of the two spins unreliable. The electrons here nearly fill whole bands, so the real crystal may well be a semiconductor."], "on_the_method": {"caveats": ["The density of states at the Fermi level, averaged over about 0.1 eV, is 0.57 per eV per atom. Its spin polarisation is 77%, in favour of the majority spin. But vdW-DF-cx puts europium's filled 4f states too high, which often closes a gap, and makes what is said of the two spins unreliable."]}}, "run_times": {"this_calculation": ["VASP, vdW-DF-cx single point, 9 runs (14 atoms, spin-polarised): from 84 s (12 k-points, light settings) to 7.5 min (120 k-points) on 16 vCPUs, summing to 38 min.", "VASP, vdW-DF-cx single point, 9 runs (28 atoms, spin-polarised): from 7.2 min (36 k-points, light settings) to 20 min (60 k-points) on 32 vCPUs, summing to 97 min.", "The learned potential PET-OMat, finite-difference Hessian to precondition DFT's relaxation, 2 runs (14 atoms): 9 s each on 4 vCPUs (Intel Xeon).", "VASP, vdW-DF-cx relaxation, 2 runs (14 atoms, spin-polarised): 21 min (24 k-points, 5 steps) and 69 min (54 k-points, 7 steps) on 16 vCPUs (Intel Xeon).", "VASP, vdW-DF-cx single point with band energies (14 atoms, 120 k-points, bands at 120 k-points, spin-polarised): 18 min on 16 vCPUs (Intel Xeon).", "Together these used 91 vCPU-hours."]}}